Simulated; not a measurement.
{"material": "amorphous B₀.₆Hf₀.₄O₁.₇ on monolayer MoTe₂", "family": "amorphous insulators on monolayer channels", "design": {"channel": "MoTe2", "host": "B", "guest": "Hf", "share": 0.4, "nitrogen": 0}, "what": "one periodic stack of amorphous B₀.₆Hf₀.₄O₁.₇ and monolayer MoTe₂, with two interfaces", "formula": "Hf24Mo12B36H8O106Te24", "method": "A stack is periodic, with one perfect trigonal prismatic sheet of 12 formula units between the two faces of a film of the insulator. The film was melted and quenched alone by the learned potential PET-MAD, with every mass set to 25 u, and four hydrogens on each face, which extra anions balance (two H₂O in an oxide). Restraints kept it within 21 Å, the anions apart, and each hydrogen on an anion near its face. That potential, with D3's dispersion, laid the sheet on the film and set the stack's height. Then r²SCAN+rVV10 relaxed its atoms for up to about eight steps at Γ, and r²SCAN at one other k-point lined up the sheet and the film's middle by the potentials at their atoms. The insulator's edges are medians over 6 cells of the glass alone, which PET-MAD quenched and r²SCAN relaxed. They are from PBE0 with 1/ε∞ of exact exchange, in one snapshot of PET-MAD's zero-point and 300 K vibrations. The sheet is cut from the 2H crystal, as r²SCAN+rVV10 relaxes that. Its edges are the free sheet's in HSE06, each moved as spin–orbit coupling moves r²SCAN's. The code is our DFT code, but for the crystal, the spin–orbit shifts and the glass's ε∞, which are VASP's.", "check_against_measurements": {"summary": "This method failed its check, against 20 barriers for holes by photoemission on MoS₂ and WS₂ of one or more layers. A change of insulator was 1.31 eV off (root mean square), where 0.5 was allowed and predicting no change gives 1.28. The values were 1.0 eV off, and the worst, one each of TiO₂ and ZnO, 2.5 eV. Three changes of channel on silica were 0.95 eV off, against 0.57. Six conduction edges by internal photoemission were from 0.4 eV too low to 1.4 eV too high. These figures are from before hydrogen was tethered to the anions in the melt. The channel's gap, which the barrier for electrons subtracts, is unchecked, as are the density, the permittivity and the bonds.", "properties": {}}, "caveats": ["The barriers rest on the dipoles of the film's faces, which the potential and the assumed amount of hydrogen set, and the standard errors leave that out. The potential feels no long-range field, and nothing keeps a film unpolarised. So a stack's barriers are for the film's middle, between faces whose own can differ by 2 eV. An insulator that is grown on a sheet may meet it quite differently, and its screening of the sheet's gap isn't included.", "A stack has a gap if r²SCAN gives it over 0.3 eV at its one k-point. The others are averaged in, and the mean is unsound if they are the majority.", "By our own rule, a cell is partly crystallised if its cations' strongest Bragg peak is over half a perfect crystal's. Glassy ones have 0.15 to 0.4 of it, and some lie between.", "The hybrid's gaps of these glasses can miss those of real films by about 2 eV either way. Silica's is 9.9 eV against a measured 8.9 (Afanas'ev and Stesmans, 2000).", "The quick quench leaves defects in some films, such as molecules of water, or silicon with under four anions."], "this_stack": {"electron_barrier_ev": 2.281, "hole_barrier_ev": 4.233, "r2scan_gap_at_one_k_point_ev": 1.52}, "mean_of_all_stacks": {"electron_barrier_ev": 2.137, "hole_barrier_ev": 4.378, "percent_with_a_gap": 100.0}, "partly_crystallised": false, "strongest_bragg_peak_of_the_cations": 0.113, "closest_pair_across_without_hydrogen": {"atoms": "Te–O", "angstrom": 3.15}, "hydrogens_on_no_anion": 0, "oxygens_with_two_or_more_hydrogens": 0, "quench_ps": 14.7, "structure_from_learned_potential": {"lattice_angstrom": [[12.271, 0.0, 0.0], [-6.135, 10.627, 0.0], [0.0, 0.0, 26.404]], "sites_fractional": [["Mo", 0.1574, 0.6589, 0.0552], ["Te", 0.822, 0.3239, 0.9878], ["Te", 0.8251, 0.3252, 0.1239], ["Mo", 0.3226, 0.9912, 0.057], ["Te", 0.9894, 0.6583, 0.9879], ["Te", 0.9912, 0.6586, 0.1236], ["Mo", 0.1569, 0.1576, 0.0548], ["Te", 0.8249, 0.8249, 0.9876], ["Te", 0.8235, 0.8245, 0.1241], ["Mo", 0.325, 0.4928, 0.0537], ["Te", 0.9894, 0.1568, 0.9872], ["Te", 0.99, 0.1578, 0.1227], ["Mo", 0.4903, 0.8244, 0.0565], ["Te", 0.1563, 0.4918, 0.9861], ["Te", 0.159, 0.4918, 0.1219], ["Mo", 0.4913, 0.3266, 0.0559], ["Te", 0.1576, 0.9901, 0.9873], ["Te", 0.1565, 0.9933, 0.1249], ["Mo", 0.6577, 0.6586, 0.0556], ["Te", 0.3247, 0.3237, 0.9865], ["Te", 0.3228, 0.3267, 0.1217], ["Mo", 0.8235, 0.9904, 0.056], ["Te", 0.4929, 0.6607, 0.9868], ["Te", 0.4901, 0.6565, 0.1236], ["Mo", 0.6572, 0.1579, 0.057], ["Te", 0.3249, 0.8266, 0.9883], ["Te", 0.3233, 0.824, 0.1241], ["Mo", 0.8236, 0.4914, 0.056], ["Te", 0.4891, 0.1579, 0.9897], ["Te", 0.4899, 0.1595, 0.1247], ["Mo", 0.991, 0.8258, 0.0561], ["Te", 0.658, 0.4917, 0.9874], ["Te", 0.6572, 0.4923, 0.1241], ["Mo", 0.9901, 0.3247, 0.0548], ["Te", 0.6572, 0.99, 0.9891], ["Te", 0.6573, 0.9908, 0.1246], ["O", 0.781, 0.8222, 0.6483], ["O", 0.7723, 0.2334, 0.6621], ["O", 0.7619, 0.8594, 0.7513], ["O", 0.3028, 0.5421, 0.7545], ["O", 0.0646, 0.655, 0.7384], ["B", 0.3309, 0.7134, 0.509], ["O", 0.5131, 0.7626, 0.4105], ["O", 0.2456, 0.5861, 0.4995], ["Hf", 0.3627, 0.7798, 0.3908], ["O", 0.3592, 0.2002, 0.3379], ["O", 0.1135, 0.6728, 0.6492], ["O", 0.8808, 0.706, 0.8618], ["Hf", 0.1895, 0.4072, 0.5455], ["O", 0.6548, 0.8913, 0.2719], ["B", 0.41, 0.6709, 0.5891], ["O", 0.2938, 0.7979, 0.8596], ["O", 0.3737, 0.7357, 0.7087], ["B", 0.7111, 0.472, 0.4704], ["O", 0.658, 0.755, 0.8507], ["O", 0.0241, 0.2353, 0.5099], ["O", 0.4342, 0.6447, 0.8504], ["O", 0.479, 0.1111, 0.3082], ["Hf", 0.949, 0.2809, 0.6281], ["B", 0.0808, 0.6035, 0.6918], ["B", 0.6565, 0.189, 0.8477], ["O", 0.8537, 0.8957, 0.3503], ["O", 0.178, 0.406, 0.458], ["B", 0.6079, 0.8083, 0.4447], ["O", 0.3016, 0.3383, 0.523], ["O", 0.2719, 0.2552, 0.6859], ["O", 0.1553, 0.5842, 0.8325], ["O", 0.8965, 0.3123, 0.359], ["O", 0.222, 0.0614, 0.6154], ["O", 0.3897, 0.9436, 0.7669], ["Hf", 0.8033, 0.7414, 0.3861], ["B", 0.5404, 0.7603, 0.8453], ["O", 0.3495, 0.2106, 0.7615], ["B", 0.8376, 0.6104, 0.6415], ["O", 0.5131, 0.6584, 0.7263], ["B", 0.227, 0.5307, 0.4495], ["B", 0.9527, 0.6551, 0.8487], ["O", 0.9617, 0.7686, 0.7635], ["O", 0.1627, 0.762, 0.3975], ["O", 0.2573, 0.5937, 0.4068], ["O", 0.6184, 0.9509, 0.7015], ["B", 0.6414, 0.185, 0.6541], ["O", 0.7871, 0.5664, 0.4384], ["O", 0.0496, 0.4453, 0.5816], ["Hf", 0.8444, 0.8462, 0.5029], ["B", 0.6754, 0.2536, 0.4468], ["O", 0.6501, 0.6112, 0.3482], ["B", 0.8452, 0.9794, 0.7671], ["B", 0.1784, 0.7003, 0.8513], ["O", 0.4623, 0.9756, 0.412], ["B", 0.5221, 0.4039, 0.6053], ["O", 0.9281, 0.1661, 0.2731], ["O", 0.5077, 0.8938, 0.3313], ["Hf", 0.3416, 0.2125, 0.8349], ["O", 0.1089, 0.815, 0.2768], ["O", 0.9856, 0.861, 0.5472], ["B", 0.2178, 0.2581, 0.2555], ["O", 0.152, 0.8695, 0.7168], ["Hf", 0.1102, 0.1485, 0.6524], ["Hf", 0.6232, 0.7968, 0.6806], ["B", 0.3706, 0.1161, 0.3077], ["O", 0.8639, 0.5447, 0.607], ["B", 0.2046, 0.0596, 0.4954], ["O", 0.3146, 0.8776, 0.2486], ["O", 0.7117, 0.361, 0.4741], ["O", 0.1529, 0.0893, 0.8298], ["O", 0.1275, 0.0871, 0.4712], ["O", 0.1825, 0.9391, 0.5037], ["O", 0.265, 0.03, 0.2807], ["O", 0.5781, 0.5205, 0.5859], ["O", 0.9472, 0.983, 0.7942], ["O", 0.9796, 0.5209, 0.395], ["O", 0.8764, 0.0171, 0.5156], ["Hf", 0.5828, 0.0852, 0.358], ["Hf", 0.4357, 0.9202, 0.701], ["B", 0.9525, 0.4372, 0.3579], ["Hf", 0.4044, 0.0989, 0.5909], ["O", 0.7194, 0.6938, 0.5381], ["O", 0.4345, 0.7777, 0.2562], ["O", 0.7029, 0.581, 0.7877], ["O", 0.6261, 0.1262, 0.8017], ["O", 0.9547, 0.1714, 0.3952], ["B", 0.8708, 0.1921, 0.3696], ["O", 0.3256, 0.2817, 0.232], ["B", 0.2284, 0.9092, 0.2678], ["Hf", 0.1448, 0.8847, 0.6426], ["O", 0.3931, 0.0911, 0.858], ["O", 0.3907, 0.7482, 0.5543], ["Hf", 0.7084, 0.4232, 0.7969], ["O", 0.5715, 0.1237, 0.6969], ["O", 0.1213, 0.2775, 0.6028], ["Hf", 0.8313, 0.9845, 0.2941], ["O", 0.534, 0.3704, 0.8314], ["O", 0.1298, 0.7985, 0.5724], ["O", 0.9243, 0.7406, 0.6463], ["O", 0.0113, 0.6159, 0.5042], ["O", 0.8333, 0.3337, 0.7655], ["O", 0.6468, 0.244, 0.3965], ["O", 0.904, 0.5425, 0.8199], ["Hf", 0.4392, 0.9594, 0.8369], ["O", 0.9911, 0.4974, 0.3093], ["O", 0.1259, 0.2631, 0.2271], ["O", 0.0772, 0.7167, 0.862], ["B", 0.3954, 0.6449, 0.7294], ["Hf", 0.5225, 0.9783, 0.4852], ["O", 0.7578, 0.0941, 0.3517], ["B", 0.5367, 0.8536, 0.2868], ["O", 0.652, 0.3789, 0.7261], ["O", 0.7403, 0.5599, 0.6739], ["O", 0.2392, 0.2541, 0.3917], ["O", 0.6317, 0.4828, 0.5049], ["B", 0.6446, 0.4379, 0.6846], ["B", 0.02, 0.2593, 0.2475], ["O", 0.7075, 0.3108, 0.8553], ["O", 0.9332, 0.8048, 0.4469], ["O", 0.9117, 0.9311, 0.2437], ["O", 0.9321, 0.6978, 0.359], ["B", 0.6446, 0.5686, 0.5411], ["B", 0.0597, 0.7704, 0.7411], ["Hf", 0.0792, 0.6918, 0.3314], ["O", 0.3422, 0.9511, 0.6435], ["O", 0.0076, 0.9501, 0.655], ["O", 0.4368, 0.2957, 0.5776], ["Hf", 0.2775, 0.4983, 0.8255], ["O", 0.5436, 0.3768, 0.6527], ["B", 0.9205, 0.1359, 0.5326], ["O", 0.011, 0.3676, 0.2379], ["B", 0.3511, 0.2703, 0.5374], ["B", 0.5671, 0.5331, 0.3178], ["Hf", 0.9852, 0.6667, 0.4372], ["O", 0.1944, 0.2354, 0.3059], ["O", 0.4358, 0.0095, 0.54], ["O", 0.3057, 0.3609, 0.8445], ["O", 0.6132, 0.8815, 0.485], ["O", 0.3181, 0.1505, 0.5198], ["O", 0.2667, 0.7283, 0.3155], ["B", 0.078, 0.0623, 0.7901], ["B", 0.3357, 0.7916, 0.2729], ["O", 0.3286, 0.5446, 0.5868], ["O", 0.0435, 0.4796, 0.6994], ["O", 0.9771, 0.182, 0.6783], ["Hf", 0.102, 0.2206, 0.4391], ["O", 0.5861, 0.1902, 0.6117], ["B", 0.8959, 0.8394, 0.6503], ["B", 0.2574, 0.1988, 0.7312], ["O", 0.6114, 0.0992, 0.887], ["O", 0.663, 0.1494, 0.4715], ["B", 0.0948, 0.8645, 0.5387], ["O", 0.0752, 0.3649, 0.8053], ["O", 0.1261, 0.1148, 0.7421], ["O", 0.8682, 0.1608, 0.5741], ["O", 0.7091, 0.7853, 0.4413], ["O", 0.8335, 0.0819, 0.7648], ["O", 0.3528, 0.7974, 0.4721], ["O", 0.4877, 0.4605, 0.2876], ["Hf", 0.0055, 0.4743, 0.7775], ["O", 0.547, 0.8699, 0.8379], ["Hf", 0.731, 0.1522, 0.7385], ["Hf", 0.8142, 0.754, 0.8003], ["O", 0.5088, 0.7327, 0.6214], ["Hf", 0.0292, 0.5974, 0.5766], ["B", 0.2658, 0.2298, 0.3452], ["H", 0.08, 0.4246, 0.2165], ["H", 0.399, 0.3388, 0.2529], ["H", 0.9908, 0.4433, 0.2805], ["H", 0.9644, 0.8956, 0.2507], ["H", 0.5193, 0.4388, 0.8231], ["H", 0.599, 0.1362, 0.9173], ["H", 0.0392, 0.2781, 0.7953], ["H", 0.6337, 0.6782, 0.8692]]}, "structure_after_r2scan": {"lattice_angstrom": [[12.271, 0.0, 0.0], [-6.135, 10.627, 0.0], [0.0, 0.0, 26.404]], "sites_fractional": [["Mo", 0.1892, 0.6295, 0.0481], ["Te", 0.8507, 0.2935, 0.9805], ["Te", 0.8535, 0.2951, 0.1182], ["Mo", 0.3471, 0.9576, 0.0503], ["Te", 0.0171, 0.6276, 0.9823], ["Te", 0.0194, 0.628, 0.1158], ["Mo", 0.188, 0.1277, 0.0485], ["Te", 0.8525, 0.7961, 0.9807], ["Te", 0.8523, 0.7944, 0.1186], ["Mo", 0.3494, 0.4583, 0.0476], ["Te", 0.0175, 0.1269, 0.9818], ["Te", 0.0192, 0.1286, 0.1161], ["Mo", 0.5194, 0.7984, 0.05], ["Te", 0.1851, 0.4618, 0.9791], ["Te", 0.1871, 0.463, 0.116], ["Mo", 0.5191, 0.3011, 0.0494], ["Te", 0.1852, 0.9601, 0.9801], ["Te", 0.1839, 0.962, 0.1185], ["Mo", 0.6897, 0.6285, 0.0494], ["Te", 0.3521, 0.2934, 0.9792], ["Te", 0.3506, 0.2955, 0.1168], ["Mo", 0.8492, 0.9582, 0.05], ["Te", 0.521, 0.63, 0.9825], ["Te", 0.5181, 0.6265, 0.116], ["Mo", 0.6896, 0.1275, 0.0504], ["Te", 0.3551, 0.7982, 0.9808], ["Te", 0.3511, 0.7938, 0.1184], ["Mo", 0.8482, 0.4575, 0.0493], ["Te", 0.5181, 0.1293, 0.9859], ["Te", 0.5183, 0.1296, 0.1169], ["Mo", 0.0185, 0.798, 0.0493], ["Te", 0.6861, 0.4624, 0.9802], ["Te", 0.6858, 0.4622, 0.1186], ["Mo", 0.0188, 0.2976, 0.0486], ["Te", 0.6864, 0.961, 0.9814], ["Te", 0.6858, 0.9607, 0.1194], ["O", 0.7717, 0.8302, 0.646], ["O", 0.76, 0.2437, 0.6587], ["O", 0.7442, 0.8301, 0.7526], ["O", 0.2853, 0.5358, 0.7474], ["O", 0.0531, 0.6393, 0.7372], ["B", 0.3228, 0.7345, 0.5141], ["O", 0.5026, 0.7801, 0.4147], ["O", 0.2369, 0.6084, 0.504], ["Hf", 0.3575, 0.8072, 0.3959], ["O", 0.3721, 0.2401, 0.3468], ["O", 0.1099, 0.678, 0.6494], ["O", 0.8641, 0.6701, 0.8613], ["Hf", 0.1764, 0.4245, 0.5479], ["O", 0.6588, 0.9313, 0.2761], ["B", 0.4065, 0.6825, 0.59], ["O", 0.2797, 0.7638, 0.8518], ["O", 0.3842, 0.7343, 0.7022], ["B", 0.7198, 0.4814, 0.4795], ["O", 0.6359, 0.7177, 0.8514], ["O", 0.0206, 0.2503, 0.5135], ["O", 0.4132, 0.606, 0.8454], ["O", 0.4875, 0.1451, 0.3191], ["Hf", 0.9386, 0.3038, 0.6309], ["B", 0.0695, 0.5982, 0.6888], ["B", 0.6463, 0.1519, 0.8387], ["O", 0.8723, 0.9444, 0.3498], ["O", 0.1639, 0.4299, 0.462], ["B", 0.6001, 0.8251, 0.4472], ["O", 0.2794, 0.3446, 0.5212], ["O", 0.2218, 0.2496, 0.7033], ["O", 0.1351, 0.5483, 0.8288], ["O", 0.9093, 0.3458, 0.3625], ["O", 0.2098, 0.0802, 0.6238], ["O", 0.3782, 0.9217, 0.7614], ["Hf", 0.8135, 0.7882, 0.3832], ["B", 0.519, 0.7209, 0.8403], ["O", 0.2978, 0.1483, 0.759], ["B", 0.8277, 0.6221, 0.643], ["O", 0.5002, 0.6342, 0.7228], ["B", 0.217, 0.5552, 0.4536], ["B", 0.9369, 0.6237, 0.8445], ["O", 0.9342, 0.7357, 0.7633], ["O", 0.1665, 0.7945, 0.4003], ["O", 0.2509, 0.6201, 0.4114], ["O", 0.6182, 0.9458, 0.6985], ["B", 0.63, 0.1979, 0.6568], ["O", 0.7924, 0.5755, 0.4475], ["O", 0.0383, 0.4604, 0.58], ["Hf", 0.8272, 0.8616, 0.5046], ["B", 0.6895, 0.2672, 0.4601], ["O", 0.6646, 0.6576, 0.3435], ["B", 0.8254, 0.9466, 0.7728], ["B", 0.1625, 0.6683, 0.8448], ["O", 0.4722, 0.001, 0.4203], ["B", 0.5002, 0.4206, 0.6081], ["O", 0.9501, 0.2045, 0.276], ["O", 0.5111, 0.9235, 0.3375], ["Hf", 0.318, 0.1687, 0.8323], ["O", 0.1162, 0.8525, 0.2829], ["O", 0.9679, 0.8774, 0.5498], ["B", 0.247, 0.3019, 0.2594], ["O", 0.1296, 0.8577, 0.7219], ["Hf", 0.0872, 0.1594, 0.6558], ["Hf", 0.6121, 0.7847, 0.6817], ["B", 0.3803, 0.1525, 0.3178], ["O", 0.8574, 0.56, 0.6078], ["B", 0.1914, 0.0699, 0.4978], ["O", 0.3222, 0.917, 0.2548], ["O", 0.7316, 0.3766, 0.4867], ["O", 0.1275, 0.049, 0.8399], ["O", 0.1212, 0.0999, 0.47], ["O", 0.166, 0.949, 0.5079], ["O", 0.2731, 0.0661, 0.2919], ["O", 0.5632, 0.5343, 0.5861], ["O", 0.914, 0.9421, 0.807], ["O", 0.9863, 0.5556, 0.3952], ["O", 0.866, 0.0345, 0.518], ["Hf", 0.5914, 0.1112, 0.365], ["Hf", 0.4338, 0.9183, 0.6961], ["B", 0.9634, 0.4701, 0.359], ["Hf", 0.3904, 0.1161, 0.5961], ["O", 0.7027, 0.7006, 0.5345], ["O", 0.4384, 0.8123, 0.2612], ["O", 0.6819, 0.5447, 0.789], ["O", 0.6251, 0.0928, 0.7924], ["O", 0.9646, 0.202, 0.3978], ["B", 0.8822, 0.2248, 0.3719], ["O", 0.3504, 0.3162, 0.2358], ["B", 0.2364, 0.9472, 0.2754], ["Hf", 0.1376, 0.9007, 0.6501], ["O", 0.3795, 0.0544, 0.8519], ["O", 0.3831, 0.7657, 0.5596], ["Hf", 0.6918, 0.3884, 0.7907], ["O", 0.5682, 0.115, 0.6961], ["O", 0.1112, 0.2971, 0.6089], ["Hf", 0.8388, 0.0229, 0.2925], ["O", 0.509, 0.3217, 0.8195], ["O", 0.1117, 0.8178, 0.5795], ["O", 0.9156, 0.751, 0.6507], ["O", 0.0193, 0.6517, 0.5063], ["O", 0.8214, 0.3137, 0.7589], ["O", 0.6599, 0.259, 0.4099], ["O", 0.8865, 0.5104, 0.8161], ["Hf", 0.4271, 0.9249, 0.8313], ["O", 0.0036, 0.5291, 0.3105], ["O", 0.1475, 0.2895, 0.2307], ["O", 0.0641, 0.6903, 0.8526], ["B", 0.3876, 0.6327, 0.7243], ["Hf", 0.5224, 0.9936, 0.4939], ["O", 0.7689, 0.1282, 0.3535], ["B", 0.5401, 0.888, 0.2915], ["O", 0.6496, 0.3755, 0.7166], ["O", 0.7245, 0.5691, 0.6724], ["O", 0.2503, 0.2958, 0.3983], ["O", 0.6305, 0.4848, 0.511], ["B", 0.63, 0.4455, 0.6828], ["B", 0.0466, 0.2952, 0.2504], ["O", 0.6903, 0.273, 0.8474], ["O", 0.922, 0.8261, 0.449], ["O", 0.8987, 0.9535, 0.241], ["O", 0.9325, 0.7275, 0.3623], ["B", 0.6338, 0.576, 0.542], ["B", 0.039, 0.7506, 0.7427], ["Hf", 0.0823, 0.7227, 0.3347], ["O", 0.3305, 0.9632, 0.6466], ["O", 0.9945, 0.9612, 0.6605], ["O", 0.4122, 0.3118, 0.5814], ["Hf", 0.2594, 0.4653, 0.816], ["O", 0.5175, 0.3973, 0.6568], ["B", 0.9131, 0.1538, 0.5354], ["O", 0.0455, 0.4077, 0.2413], ["B", 0.3308, 0.281, 0.5396], ["B", 0.6056, 0.5621, 0.3143], ["Hf", 0.9803, 0.6926, 0.4399], ["O", 0.2324, 0.3047, 0.3109], ["O", 0.4341, 0.0322, 0.5465], ["O", 0.2865, 0.3254, 0.8299], ["O", 0.6052, 0.8878, 0.4912], ["O", 0.3011, 0.16, 0.5247], ["O", 0.2697, 0.7618, 0.3195], ["B", 0.044, 0.0288, 0.8039], ["B", 0.3406, 0.8279, 0.2776], ["O", 0.3223, 0.5568, 0.5875], ["O", 0.0254, 0.4704, 0.6905], ["O", 0.9451, 0.1867, 0.6816], ["Hf", 0.1069, 0.2464, 0.4434], ["O", 0.5664, 0.2177, 0.6202], ["B", 0.8861, 0.8487, 0.6528], ["B", 0.2068, 0.1693, 0.7421], ["O", 0.5984, 0.0599, 0.8775], ["O", 0.6716, 0.161, 0.4846], ["B", 0.0771, 0.8796, 0.5437], ["O", 0.0621, 0.3375, 0.7911], ["O", 0.0807, 0.0966, 0.7581], ["O", 0.8627, 0.1821, 0.5761], ["O", 0.7066, 0.813, 0.4387], ["O", 0.8255, 0.0539, 0.7657], ["O", 0.3468, 0.821, 0.4781], ["O", 0.5493, 0.4714, 0.2863], ["Hf", 0.9915, 0.4523, 0.7721], ["O", 0.5287, 0.8296, 0.8277], ["Hf", 0.7375, 0.1305, 0.73], ["Hf", 0.7886, 0.7178, 0.8039], ["O", 0.5117, 0.7397, 0.6184], ["Hf", 0.0235, 0.6165, 0.5777], ["B", 0.2859, 0.2799, 0.3517], ["H", 0.1155, 0.4628, 0.2198], ["H", 0.4284, 0.3631, 0.2557], ["H", 0.0132, 0.4787, 0.2822], ["H", 0.9602, 0.9271, 0.2418], ["H", 0.494, 0.3904, 0.8115], ["H", 0.5834, 0.0955, 0.9081], ["H", 0.031, 0.2528, 0.7786], ["H", 0.6111, 0.6484, 0.875]]}, "definitions": "The barrier for holes is the channel's valence edge less the insulator's, and that for electrons is the insulator's conduction edge less the channel's. By our own rule, the glass's valence edge passes over one filled level for every 20 anions, which in oxides usually puts it 0.2 to 0.7 eV under the highest, and with nitrogen can put it further. Its conduction edge passes over up to as many empty levels that are spread over fewer than ten atoms.", "run_times": ["r²SCAN and HSE06 on the channel in our DFT code, 2 runs (3 to 12 atoms): 17 to 235 s each on 16 vCPUs (AMD EPYC, Intel Xeon).", "melt, quench and vibrations of the glass with PET-MAD, 6 runs (116 atoms): 936 to 1,379 s each on 4 vCPUs (Intel Xeon).", "r²SCAN relaxation of the glass in our DFT code, 6 runs (116 atoms): 225 to 926 s each on 16 vCPUs (AMD EPYC).", "levels of the glass in our DFT code, once with HSE06 and twice with dielectric-dependent PBE0, 6 runs (116 atoms): 407 to 708 s each on 16 vCPUs (AMD EPYC, Intel Xeon).", "melt and quench of the film with PET-MAD, 16 runs (174 atoms): 967 to 1,529 s each on 4 vCPUs (Intel Xeon).", "relaxation of the sheet on the film with PET-MAD and D3, 16 runs (210 atoms): 500 to 803 s each on 4 vCPUs (AMD EPYC).", "r²SCAN+rVV10 relaxation of the stack in our DFT code, 16 runs (210 atoms): 131 to 244 s each on 16 vCPUs (AMD EPYC)."]}